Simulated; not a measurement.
{"formula": "K5OBrCl2", "space_group": "Immm", "property": "relaxed structure and formation energy", "method": {"name": "r²SCAN+rVV10", "program": "dft"}, "notes": ["A learned potential took the relaxation's first steps, and DFT finished it. No distortion of lower symmetry was looked for, except any that an order of spins or orbitals brings, so the crystal may be unstable against one.", "The hull is built from a list of measured and predicted phases of these elements, in the same method. Most of those were relaxed by a learned potential and then loosely by DFT, which in a few left the potential's cell as it was.", "A label such as K1 counts that element's sites, in the structure's order.", "The formation energy is relative to bcc K, O₂ molecules, solid Br₂ and Cl₂ molecules.", "Our list of phases has no other structure of this formula, so none was compared.", "The gap in r²SCAN+rVV10 is typically 20 to 30% too narrow, by our tests."], "structure": {"cell": {"a": 4.975, "b": 7.226, "c": 14.91}, "sites": [["K", "2a", 0, 0, 0], ["K", "8l", 0, 0.2607, 0.3747], ["O", "2b", 0, 0.5, 0.5], ["Br", "2d", 0.5, 0, 0.5], ["Cl", "4i", 0, 0, 0.2085]], "relaxed_in": "r²SCAN+rVV10", "before_relaxation": {"source": "a calculated one from the Alexandria database", "space_group": "Immm", "cell": {"a": 5.102, "b": 7.52, "c": 15.122}, "sites": [["K", "2a", 0, 0, 0], ["K", "8l", 0, 0.2646, 0.3744], ["O", "2b", 0, 0.5, 0.5], ["Br", "2d", 0.5, 0, 0.5], ["Cl", "4i", 0, 0, 0.2108]]}}, "values": {"formation_energy_eV_per_atom": -1.843, "energy_above_hull_meV_per_atom": 21, "cohesive_energy_eV_per_atom": 3.13, "band_gap_eV": 1.47, "gap_is_direct": true, "least_direct_gap_eV": 1.47, "density_g_per_cm3": 2.24, "volume_Å3_per_atom": 29.78, "magnetic_order": "none", "dimensions_of_bonding": 3, "is_polar": false, "nearest_neighbours_Å": {"K–O": 2.49, "K–Cl": 3.11, "K–Br": 3.61}, "neighbours": {"K1": "2 O at 2.49 Å (180° apart), 2 Cl at 3.11 Å, 8 K at 3.56 Å and 2 Br at 3.61 Å [KO₂Cl₂Br₂ octahedron, uneven bonds]", "K2": "1 O at 2.55 Å, 3 Cl (1 at 3.11 and 2 at 3.27 Å), 3 K (1 at 3.46 and 2 at 3.56 Å) and 2 Br at 3.64 Å [KOCl₃Br₂ octahedron, uneven bonds, angles 85 to 99°]", "O": "6 K (2 at 2.49 and 4 at 2.55 Å)", "Br": "10 K (2 at 3.61 and 8 at 3.64 Å)", "Cl": "7 K (3 at 3.11 and 4 at 3.27 Å)"}, "lowest_mixture_of_other_formulas": [{"formula": "KCl", "space_group": "Fm-3m", "share_of_atoms": 0.444, "formation_energy_eV_per_atom": -2.288, "structure_is_from": "the Materials Project"}, {"formula": "K6OBr4", "space_group": "R-3c", "share_of_atoms": 0.306, "formation_energy_eV_per_atom": -1.779, "structure_is_by_analogy": true}, {"formula": "K2O", "space_group": "Fm-3m", "share_of_atoms": 0.25, "formation_energy_eV_per_atom": -1.214, "structure_is_from": "the Materials Project"}], "energy_above_that_mixture_meV_per_atom": 21}, "notes_on_the_results": {"notes": ["No moments survive from a start with parallel spins.", "The band gap is direct, at Γ."], "on_the_method": {"known_error": "On compounds with a large volume per atom in our tests, it missed measured formation enthalpies by 0.06 eV per atom and volumes by 1.7% on average. Its competing phases and elements may have used any of our builds. Put on one zero, their energies agreed within 0.13 meV per atom in nine of ten, but about one magnetic run in fifty ended in another state."}}, "run_times": {"relaxation_and_ground_state": ["The learned potential PET-MAD, first guess at the structure, which DFT may not use (9 atoms): 13 s on 4 vCPUs (Intel Xeon).", "r²SCAN+rVV10 single point, 2 runs (9 atoms): 9 s (45 k-points, spin-polarised) and 9 s (135 k-points) on 4 vCPUs (Intel Xeon).", "r²SCAN+rVV10 relaxation (9 atoms, 45 k-points, 5 steps): 9 s on 4 vCPUs (Intel Xeon).", "r²SCAN+rVV10 single point with band energies, 2 runs (9 atoms, 48 k-points): 7 s (bands at 4 k-points) and 11 s (bands at 42 k-points) on 4 vCPUs (Intel Xeon).", "Together these used 3.9 vCPU-minutes."]}}